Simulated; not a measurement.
{"fragment": "SiH3Cl", "formula": "SiH3Cl", "covered_by": "Si*, 20 in the cell, or 12.6 a nm²", "face": "MnP-type RhSi(011)", "about": "Part of a network of reactions for the thermal atomic layer deposition of RhSi on itself. The slab was cut from the crystal at rev-vdW-DF2's lattice (a = 5.570, b = 3.107, c = 6.393 Å), and is 7.0 Å thick, with its lowest 50% of atoms held and Si outermost. In rev-vdW-DF2 it had the lowest surface energy of 38 endings of 9 low-index faces that aren't polar, each in its smallest cell, at chemical potentials midway between those of the film's equilibria with its two neighbouring solids. In rev-vdW-DF2's tests of this slab with Cl, CO and an adatom, a finer k-mesh than the energies' moved an energy of adsorption by up to 0.02 eV (1.2%), and more held layers by 0.05 eV (3.8%), where the percentages are of those energies' mean size. The film is taken to be this form of the crystal, though it may grow in another, or be amorphous.", "method": "Plane-wave PAW DFT in our DFT code. rev-vdW-DF2 made the structures and vibrations, from starts that learned potentials proposed, and r²SCAN+rVV10, optB88-vdW and RPBE are single points on those structures. optB88-vdW is close kin to rev-vdW-DF2, so their agreement shows little. RPBE has no dispersion, so it binds large fragments too weakly, to the slab and to each other. A star marks what is adsorbed. Energies are electronic, with no zero-point energy unless they say so. PET-MAD ran with D3 dispersion. The slab is Rh48Si48, with its lowest 48 atoms held, in a cell of 1.58 nm² by 27.5 Å, with a dipole correction. Its k-mesh is 2×2 shifted for structures and 2×2 shifted for energies, which are extrapolated from a Gaussian smearing of 0.2 eV. Each energy had a search for lower electronic states. rev-vdW-DF2's also tested for a magnet, and the other methods have spin only where it found one. In a bond or a structure the slab's atoms are marked (s) and the layer's (l), and z is from the slab's highest atom under the layer alone. Atoms count as bonded within 1.22 times the sum of their covalent radii plus 0.1 Å, and hollows of different stacking aren't told apart. Wavenumbers are with the slab held still, so by the reduced mass the stretch of a bond to one of its atoms is too low, by up to about half where that atom is much the lighter. The layer is held still too, so the stretch of a heavy atom's bond to one of its light atoms can be several times too low. The layer serves as the surface. Its atoms stay near their places in the lowest arrangement found in which all touch the slab, and none of the slab's moves by over about 1.8 Å. Each energy is taken against that layer alone. Whatever the equation names is added to the whole layer. Whether such a layer would form, or last at a process's temperature, isn't tested here.", "the_layer_alone_in_rev-vdW-DF2": {"copies_by_their_bonds": {"Si to 2 Rh and 1 Si": 8, "Si to 1 Rh and 1 Si": 7, "Si to 1 Si": 3, "Si to 2 Rh": 1, "Si to 1 Rh and 2 Si": 1}, "contacts_of_bonding_length_between_copies": {"Si–Si": 27}}, "known_errors": ["Against 9 binding energies of H, O and small molecules on Ru, Rh and Ir, derived from measurements, the mean absolute error was 0.33 eV (29% of the mean size) in rev-vdW-DF2, 0.49 (43%) in r²SCAN+rVV10, 0.33 (29%) in optB88-vdW and 0.29 (25%) in RPBE. In rev-vdW-DF2, all of them were too strong. RPBE's error is mostly that of NH₃ and two alkanes, which it binds too weakly or not at all. In rev-vdW-DF2, 7 differences between them of over 0.2 eV (0.61 on average) were 25% off, and 100% had the right sign. So rev-vdW-DF2 missed our pass mark (0.2 eV and 25%, with differences under 50% off and 85% right in sign). Trends between faces are barely tested. No measured case had a halogen, a precursor or a large ligand, or was on Mo or a compound.", "That check is of clean faces. Among spectators only two values were checked, water's binding among O on Ru and CO's barrier to burning among O on Rh (with 0.44 of a layer, against the measured 0.5), and the mean absolute error was 0.18 eV (20% of the mean size) in rev-vdW-DF2, 0.33 (37%) in r²SCAN+rVV10, 0.18 (21%) in optB88-vdW and 0.27 (30%) in RPBE. These are too few for a pass.", "A lower arrangement may exist. A fragment that is no step's reactant has seldom had such a start.", "Of 161 random states and tops on covered faces, a search twice as long from another seed found one lower by over 0.1 eV for 29 (18%), by 1.12 eV at most, and only a higher one for 25. It found one for 1 of the 2 that had none.", "In 14 random cases with no spin in the narrower cells, VASP's r²SCAN+rVV10 gave the saddles' heights over their two ends within 0.008 eV of this program's on average (1.0% of their mean size), and 0.04 eV at worst."], "search": "The learned potential PET-MAD relaxed 40 starts, and then 16 changes to the lowest. The starts brought the free molecule down onto the layer, so a lower form may lie behind a barrier. Another learned potential relaxed the lowest again, with more starts. DFT relaxed 5 of the proposed structures.", "reaction": "SiH3Cl(g) → SiH3Cl*", "its_energy_eV": {"covered": {"rev-vdW-DF2": -0.35, "r²SCAN+rVV10": -0.36, "optB88-vdW": -0.42, "RPBE": 0.18, "range": "0.60 eV, 183% of their mean size (0.07 eV without RPBE)", "signs": "differ, but only by RPBE's"}, "clean": {"rev-vdW-DF2": -0.61, "r²SCAN+rVV10": -0.69, "optB88-vdW": -0.55, "RPBE": 0.08}}, "rise_from_the_clean_face_eV": {"rev-vdW-DF2": 0.26, "r²SCAN+rVV10": 0.33, "optB88-vdW": 0.13, "RPBE": 0.1, "range": "0.23 eV, 112% of their mean size (0.20 eV without RPBE)", "signs": "agree"}, "in_rev-vdW-DF2": {"bonded": "no bond to the slab", "bonded_on_the_clean_face": "Si to 1 Rh; H to 1 Rh", "bonds_to_the_slab_Å": "none, and the nearest contact is 3.03 Å", "own_bonds_Å": {"Si1–H2": 1.49, "Si1–H3": 1.49, "Si1–H4": 1.49, "Si1–Cl5": 2.08}, "bader_charge_e": -0.05, "bader_charges_e": {"Si1": 2.68, "H2": -0.66, "H3": -0.65, "H4": -0.64, "Cl5": -0.77}, "work_function_eV": {"the_layer_alone": 4.66, "with_it": 4.67}, "wavenumbers_cm-1": "22 37 43 60 72 149 505 624 637 884 892 916 2166 2182 2187", "structure_Å": "Si1 0.00 0.00 4.58; H2 0.21 -0.73 3.30; H3 -1.31 0.70 4.60; H4 0.13 -0.93 5.74; Cl5 1.50 1.43 4.74"}, "notes": ["SiH3Cl* is bound differently on the clean face (Si to 1 Rh; H to 1 Rh), so the two faces' values are of unlike states."], "doubts": ["Some of these results are doubtful; see the notes after them."], "notes_on_the_results": {"doubts": ["In rev-vdW-DF2 3 of 5 starts of SiH3Cl* on the clean face didn't stay as they were. The lowest of those became SiH2* + Cl* + H*, 1.19 eV below the given state, which may be short-lived."]}, "run_times": ["a search for a fragment's layers with the learned potential PET-MAD (132 atoms): 6,828 s on 16 vCPUs (AMD EPYC).", "anneals by molecular dynamics, and relaxations with a learned potential, and not DFT (116 atoms): 104 s on one shared H100.", "relaxations with a learned potential, and not DFT, 2 runs (116 to 121 atoms): 1 to 7 s each on one shared H100.", "rev-vdW-DF2 relaxation of a slab in our DFT code, 9 runs (116 to 121 atoms): 104 to 652 s each on 16 vCPUs (AMD EPYC, Intel Xeon).", "rev-vdW-DF2 single point on a slab in our DFT code, with a search for lower electronic states, 4 runs (116 to 121 atoms): 54 to 609 s each on 16 vCPUs (AMD EPYC, Intel Xeon).", "a search for a fragment's poses with the learned potential PET-MAD (121 atoms): 377 s on 16 vCPUs (Intel Xeon).", "r²SCAN+rVV10 single point on a slab in our DFT code, with a search for lower electronic states, 2 runs (116 to 121 atoms): 153 to 270 s each on 16 vCPUs (AMD EPYC).", "optB88-vdW single point on a slab in our DFT code, with a search for lower electronic states, 2 runs (116 to 121 atoms): 71 to 109 s each on 16 vCPUs (Intel Xeon).", "RPBE single point on a slab in our DFT code, with a search for lower electronic states, 2 runs (116 to 121 atoms): 39 to 56 s each on 16 vCPUs (AMD EPYC, Intel Xeon).", "rev-vdW-DF2 force constants of an adsorbate by finite differences in our DFT code (121 atoms): 742 s on 16 vCPUs (AMD EPYC)."]}